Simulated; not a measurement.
{"subject": "A step of wet etching: the Si–O bond of Si(OSiH₃)₃–OH, attacked in water by HF with acetic acid, with 3 further water molecules", "context": "The cluster is a free molecule that stands for one site of SiO₂, with no lattice to hold it. The etchant is met in HF diluted with acetic acid. Clusters and etchants are crossed systematically, so this needn't be a workable etch, and one step's rate isn't a film's etch rate.", "cluster_smiles": "[SiH3]O[Si:1](O[SiH3])(O[SiH3])[OH:2]", "etchant_smiles": "[FH:3].CC(O)=O", "numbered_atoms": "1 is the centre, 2 leaves it, and 3 or an atom like it attacks. Protons on N, O, S and halogens are free to move, so the names are of the starting forms.", "total_charge": 0, "method": {"search": "A learned potential (OrbMol-v2), with a correction for the solvent that we fitted to DFT, searched at random for the complexes, intermediates and saddles, with protons passing directly or by way of the other molecules. It kept only paths on which the named etchant breaks the named bond, though a water may bind the centre too, and which leave the cluster's other bonds whole. So an attack by another of the molecules, on another bond or on a capping group may be faster. Most of that search ran on a quicker network that we taught to copy the potential, which then refined the lowest. All structures are closed shells, so no path by way of radicals, or of the solid's own electrons and holes, was searched.", "structures_and_vibrations": "B3LYP-D4 in PySCF, in a C-PCM continuum of water with SMD's radii (but at least 2 Å for metals), then converged the lowest candidates, followed each saddle downhill to both its ends by relaxations in short steps, and gave the vibrations, by differences of its forces. Its basis is def2-SVP on H to F, and def2-TZVP on heavier atoms without the main groups' f functions, with diffuse functions on N, chalcogens and halogens. Every structure, vibration and energy here is from DFT or beyond. ", "energies": "Final energies are single points by PySCF, in the def2-TZVPD basis with density fitting, in SMD's continuum of water at 25 °C, with SMD18's radii for Br and I and at least 2 Å for each metal. Elements past Kr have def2's scalar-relativistic core potentials, and there is no other relativity, no spin–orbit coupling and no counterpoise correction. The second continuum is C-PCM, with 1.2 times the van der Waals radii (1.32 Å for H, and at least 2.4 Å for metals) and no surface tensions. The values in a vacuum are on the same structures. There most ions with two or more negative charges don't bind their last electrons, which only the basis holds in. CCSD(T) is a composite estimate of its basis limit in a vacuum, with ωB97M-V's solvation energy added: Hartree–Fock in quadruple zeta, MP2's correlation extrapolated from triple and quadruple zeta (both by PySCF), and Psi4's DLPNO-CCSD(T) less its local MP2 in triple zeta, with its normal cut-offs, but for a tight one on pairs and looser ones on triples. The bases are jun-cc-pV(n+d)Z for H, B to F and Al to Cl, cc-pwCVnZ for the d block, and aug-cc-pwCVnZ less its highest diffuse shell for the heavier p block, with core potentials from Cu on. The d block's outer cores and the heavier p block's d shells are correlated, and other cores are frozen. On 14 small reactions of ours, the local approximation was 0.014 eV (0.6% of their mean size) from canonical CCSD(T) on average, and at most 0.04 eV (3%), and bound every complex a little too weakly.", "charges_and_bond_orders": "Charges, Wiberg's bond orders (both in intrinsic atomic orbitals) and frontier levels are ωB97M-V's in SMD. Atoms are numbered by their lines in that point's own structure, and angles are in degrees.", "free_energies": "A free energy adds to each method's energy the zero-point and thermal terms of a rigid rotor and harmonic oscillator, with Grimme's free-rotor entropy for soft modes, at 1 mol/L. Each state is the lowest arrangement that was found for it, with no symmetry number or entropy of conformers, so values are for one bond. Changes of conformer and of hydrogen bonds, the moves of protons away from an intermediate's centre or within the reactants' and products' complexes, and a metal's uptake of water are all taken to be fast.", "barriers_and_rates": "The barrier is the largest rise in free energy along the path, from the separate reactants, their complex, or any intermediate that is reached before that rise's top. B3LYP-D4, with estimated thermal terms, judges which minima off the path are so reached. But where such a minimum seemed deep enough to raise the barrier, and its way in lay within about 30 kJ/mol of that top, ωB97M-V at 25 °C settles it for all methods. Every method's barrier is along the path that is lowest by ωB97M-V, which needn't be its own lowest. Rates are Eyring's, with no tunnelling or recrossing. The continuum is that of pure water at 25 °C at every temperature, which is a rough stand-in for a hot or concentrated bath, and its own entropy is counted in the energy. Bringing molecules together costs a gas's entropy here, so a barrier from the separate reactants probably grows too fast with temperature, by roughly 15 kJ/mol in 100 K, and these rates give no reliable activation energy."}, "known_errors": "These calculations missed their check against measurements, in every method. On 31 measured rates of molecules in water, ωB97M-V's barriers are 13 kJ/mol (17%) off on average, which is over a hundredfold in rate. It orders 49 of 53 clearly different pairs of molecules' rates rightly, but its differences are about as far off as the measured ones are large. Against 19 etch rates of Si, Ge and their compounds, each taken as one site's barrier, it's 27 kJ/mol (30%) off, and orders only 16 of 21 clear pairs rightly, so it doesn't predict selectivities. Its 22 activation energies are 30 kJ/mol (51%) too low on average. No molecule tested an oxidation, fluoride's attack on Si, or any bond of Si or Ge but Si–O, and nothing tested HfO₂, ZrO₂, a low-k film or any III–V compound but AlN. For Si–O bonds, ωB97M-V's barriers are 13 kJ/mol (19%) too high on average for four methylsiloxanes with H₃O⁺ and OH⁻, but 30 (30%) too low against six etch rates of silica. In our own tests, three new searches in place of the one, with an earlier and less thorough way of following them up, moved 102 barriers by 4 kJ/mol (6%) on average, 13 of them by over 10, and by at most 26. Converging and vibrating the structures again in a triple-zeta basis on every atom moved 21 smaller cases' barriers by 1.2 kJ/mol (1.4%) on average, and by at most 4. The forces leave out the grid's response. Adding it, on a finer grid, moved 34 structures' free energies by 0.3 kJ/mol on average (0.4% of a typical barrier), and by at most 3.", "separate_reactants": {"about": "The zero of every level is the cluster alone at 1 mol/L, and the etchant together with its waters at 1 mol/L, each in the continuum. That leaves out the coming together of C₂H₄O₂ and HF from a dilute bath, whose free energy is +5 kJ/mol by ωB97M-V at 1 mol/L, from three waters round each.", "cluster": {"centre": "Si2", "centre's_charge": 1.96, "centre's_neighbours": [{"atoms": "Si2–O1", "group": "OH, which leaves", "length_ang": 1.63, "bond_order": 0.76, "charge": -0.91, "hydrogen_bonds_accepted": 0}, {"atoms": "Si2–O3", "group": "O(Si)", "length_ang": 1.622, "bond_order": 0.72, "charge": -1.02, "hydrogen_bonds_accepted": 0, "angle_from_the_leaving_atom": 111}, {"atoms": "Si2–O5", "group": "O(Si)", "length_ang": 1.616, "bond_order": 0.73, "charge": -1.02, "hydrogen_bonds_accepted": 0, "angle_from_the_leaving_atom": 106}, {"atoms": "Si2–O7", "group": "O(Si)", "length_ang": 1.622, "bond_order": 0.72, "charge": -1.02, "hydrogen_bonds_accepted": 0, "angle_from_the_leaving_atom": 111}], "highest_filled_eV": -11.045, "lowest_empty_eV": 0.694}, "etchant_with_its_waters": {"molecules": "C₂H₄O₂ + HF + 3 H₂O", "highest_filled_eV": -10.749}}, "mechanism": "associative: the centre takes a new group, and the bond breaks afterwards", "lowest_path_found": [{"point": "the reactants' complex", "molecules": "Si₄H₁₀O₄ + C₂H₄O₂ + HF + 3 H₂O", "free_energy_at_25_C_kJ_per_mol": {"ωB97M-V": 26.8, "PBE0-D3(BJ)": 22.5, "r²SCAN-D4": 21.4, "LC-ωPBE-D3(BJ)": 26.0, "ωB97M-V in C-PCM": 32.6}, "energy_without_thermal_terms_by_ωB97M-V_kJ_per_mol": -41.2, "centre": "Si3", "centre's_charge": 1.94, "centre's_neighbours": [{"atoms": "Si3–O8", "group": "OH, which leaves", "length_ang": 1.631, "bond_order": 0.75, "charge": -0.9, "hydrogen_bonds_accepted": 1}, {"atoms": "Si3–O2", "group": "O(Si)", "length_ang": 1.61, "bond_order": 0.76, "charge": -1.01, "hydrogen_bonds_accepted": 0, "angle_from_the_leaving_atom": 110}, {"atoms": "Si3–O4", "group": "O(Si)", "length_ang": 1.614, "bond_order": 0.74, "charge": -1.01, "hydrogen_bonds_accepted": 0, "angle_from_the_leaving_atom": 108}, {"atoms": "Si3–O6", "group": "O(Si)", "length_ang": 1.642, "bond_order": 0.69, "charge": -1.01, "hydrogen_bonds_accepted": 1, "angle_from_the_leaving_atom": 110}]}, {"point": "saddle 1", "what": "Between the two ends of its descents, Si3–F9 forms and H27 moves from F9 to O13.", "unstable_mode_per_cm": "123i", "that_mode_mostly_changes": ["Si3–F9"], "free_energy_at_25_C_kJ_per_mol": {"ωB97M-V": 52.7, "PBE0-D3(BJ)": 57.1, "r²SCAN-D4": 45.1, "LC-ωPBE-D3(BJ)": 57.8, "ωB97M-V in C-PCM": 62.5}, "energy_without_thermal_terms_by_ωB97M-V_kJ_per_mol": -28.3, "centre": "Si3", "centre's_charge": 1.9, "centre's_neighbours": [{"atoms": "Si3–O8", "group": "OH, which leaves", "length_ang": 1.652, "bond_order": 0.71, "charge": -0.86, "hydrogen_bonds_accepted": 1}, {"atoms": "Si3–O2", "group": "O(Si)", "length_ang": 1.681, "bond_order": 0.63, "charge": -1.01, "hydrogen_bonds_accepted": 1, "angle_from_the_leaving_atom": 98}, {"atoms": "Si3–O4", "group": "O(Si)", "length_ang": 1.632, "bond_order": 0.72, "charge": -1.01, "hydrogen_bonds_accepted": 0, "angle_from_the_leaving_atom": 117}, {"atoms": "Si3–O6", "group": "O(Si)", "length_ang": 1.633, "bond_order": 0.72, "charge": -1.0, "hydrogen_bonds_accepted": 0, "angle_from_the_leaving_atom": 118}, {"atoms": "Si3–F9", "group": "F", "length_ang": 2.226, "bond_order": 0.19, "charge": -0.63, "hydrogen_bonds_accepted": 1, "angle_from_the_leaving_atom": 82}], "other_changing_bonds": [{"atoms": "F9–H27", "length_ang": 1.406, "bond_order": 0.2}, {"atoms": "O13–H27", "length_ang": 1.042, "bond_order": 0.62}]}, {"point": "intermediate 1", "what": "an adduct", "molecules": "Si₄H₁₀O₄F⁻ + C₂H₄O₂ + H₃O⁺ + 2 H₂O", "free_energy_at_25_C_kJ_per_mol": {"ωB97M-V": 41.5, "PBE0-D3(BJ)": 43.6, "r²SCAN-D4": 33.7, "LC-ωPBE-D3(BJ)": 44.7, "ωB97M-V in C-PCM": 51.2}, "energy_without_thermal_terms_by_ωB97M-V_kJ_per_mol": -40.8, "centre": "Si3", "centre's_charge": 1.9, "centre's_neighbours": [{"atoms": "Si3–O8", "group": "OH, which leaves", "length_ang": 1.681, "bond_order": 0.67, "charge": -0.84, "hydrogen_bonds_accepted": 1}, {"atoms": "Si3–O2", "group": "O(Si)", "length_ang": 1.789, "bond_order": 0.51, "charge": -1.0, "hydrogen_bonds_accepted": 1, "angle_from_the_leaving_atom": 91}, {"atoms": "Si3–O4", "group": "O(Si)", "length_ang": 1.664, "bond_order": 0.67, "charge": -1.01, "hydrogen_bonds_accepted": 0, "angle_from_the_leaving_atom": 121}, {"atoms": "Si3–O6", "group": "O(Si)", "length_ang": 1.661, "bond_order": 0.68, "charge": -1.02, "hydrogen_bonds_accepted": 0, "angle_from_the_leaving_atom": 119}, {"atoms": "Si3–F9", "group": "F", "length_ang": 1.75, "bond_order": 0.46, "charge": -0.61, "hydrogen_bonds_accepted": 1, "angle_from_the_leaving_atom": 87}]}, {"point": "saddle 2", "what": "Between the two ends of its descents, H26 moves from O16 to O8.", "unstable_mode_per_cm": "471i", "that_mode_mostly_changes": ["O8–H26", "O16–H26"], "free_energy_at_25_C_kJ_per_mol": {"ωB97M-V": 39.0, "PBE0-D3(BJ)": 40.5, "r²SCAN-D4": 30.1, "LC-ωPBE-D3(BJ)": 38.8, "ωB97M-V in C-PCM": 43.6}, "energy_without_thermal_terms_by_ωB97M-V_kJ_per_mol": -32.3, "note": "By ωB97M-V, with the thermal terms, it lies under a neighbouring minimum, and so is no barrier from that side.", "centre": "Si3", "centre's_charge": 1.91, "centre's_neighbours": [{"atoms": "Si3–O8", "group": "OH, which leaves", "length_ang": 1.703, "bond_order": 0.62, "charge": -0.78, "hydrogen_bonds_accepted": 1}, {"atoms": "Si3–O2", "group": "O(Si)", "length_ang": 1.772, "bond_order": 0.52, "charge": -1.0, "hydrogen_bonds_accepted": 1, "angle_from_the_leaving_atom": 90}, {"atoms": "Si3–O4", "group": "O(Si)", "length_ang": 1.663, "bond_order": 0.67, "charge": -1.01, "hydrogen_bonds_accepted": 0, "angle_from_the_leaving_atom": 122}, {"atoms": "Si3–O6", "group": "O(Si)", "length_ang": 1.672, "bond_order": 0.66, "charge": -1.0, "hydrogen_bonds_accepted": 1, "angle_from_the_leaving_atom": 118}, {"atoms": "Si3–F9", "group": "F", "length_ang": 1.71, "bond_order": 0.5, "charge": -0.63, "hydrogen_bonds_accepted": 0, "angle_from_the_leaving_atom": 87}], "other_changing_bonds": [{"atoms": "O8–H26", "length_ang": 1.214, "bond_order": 0.4}, {"atoms": "O16–H26", "length_ang": 1.195, "bond_order": 0.43}]}, {"point": "intermediate 2", "what": "an adduct", "molecules": "Si₄H₁₁O₄F + C₂H₄O₂ + 3 H₂O", "free_energy_at_25_C_kJ_per_mol": {"ωB97M-V": 24.4, "PBE0-D3(BJ)": 32.8, "r²SCAN-D4": 23.6, "LC-ωPBE-D3(BJ)": 29.8, "ωB97M-V in C-PCM": 33.1}, "energy_without_thermal_terms_by_ωB97M-V_kJ_per_mol": -53.4, "centre": "Si3", "centre's_charge": 1.91, "centre's_neighbours": [{"atoms": "Si3–O8", "group": "OH₂, which leaves", "length_ang": 1.883, "bond_order": 0.41, "charge": -0.7, "hydrogen_bonds_accepted": 0}, {"atoms": "Si3–O2", "group": "O(Si)", "length_ang": 1.647, "bond_order": 0.7, "charge": -1.02, "hydrogen_bonds_accepted": 0, "angle_from_the_leaving_atom": 86}, {"atoms": "Si3–O4", "group": "O(Si)", "length_ang": 1.664, "bond_order": 0.67, "charge": -1.0, "hydrogen_bonds_accepted": 1, "angle_from_the_leaving_atom": 88}, {"atoms": "Si3–O6", "group": "O(Si)", "length_ang": 1.648, "bond_order": 0.7, "charge": -1.01, "hydrogen_bonds_accepted": 0, "angle_from_the_leaving_atom": 89}, {"atoms": "Si3–F9", "group": "F", "length_ang": 1.722, "bond_order": 0.48, "charge": -0.61, "hydrogen_bonds_accepted": 0, "angle_from_the_leaving_atom": 178}]}, {"point": "saddle 3", "what": "Between the two ends of its descents, Si3–O8 breaks.", "unstable_mode_per_cm": "111i", "that_mode_mostly_changes": ["Si3–O8"], "free_energy_at_25_C_kJ_per_mol": {"ωB97M-V": 29.2, "PBE0-D3(BJ)": 40.3, "r²SCAN-D4": 33.7, "LC-ωPBE-D3(BJ)": 36.7, "ωB97M-V in C-PCM": 37.7}, "energy_without_thermal_terms_by_ωB97M-V_kJ_per_mol": -44.9, "centre": "Si3", "centre's_charge": 1.95, "centre's_neighbours": [{"atoms": "Si3–O8", "group": "OH₂, which leaves", "length_ang": 2.282, "bond_order": 0.21, "charge": -0.74, "hydrogen_bonds_accepted": 0}, {"atoms": "Si3–O2", "group": "O(Si)", "length_ang": 1.618, "bond_order": 0.75, "charge": -1.0, "hydrogen_bonds_accepted": 0, "angle_from_the_leaving_atom": 82}, {"atoms": "Si3–O4", "group": "O(Si)", "length_ang": 1.64, "bond_order": 0.69, "charge": -1.0, "hydrogen_bonds_accepted": 1, "angle_from_the_leaving_atom": 81}, {"atoms": "Si3–O6", "group": "O(Si)", "length_ang": 1.624, "bond_order": 0.72, "charge": -1.01, "hydrogen_bonds_accepted": 0, "angle_from_the_leaving_atom": 82}, {"atoms": "Si3–F9", "group": "F", "length_ang": 1.654, "bond_order": 0.56, "charge": -0.61, "hydrogen_bonds_accepted": 0, "angle_from_the_leaving_atom": 179}], "other_imaginary_modes_counted_as_real_per_cm": ["6i"]}, {"point": "the products' complex", "molecules": "Si₄H₉O₃F + C₂H₄O₂ + 4 H₂O", "free_energy_at_25_C_kJ_per_mol": {"ωB97M-V": 4.9, "PBE0-D3(BJ)": 11.4, "r²SCAN-D4": 8.5, "LC-ωPBE-D3(BJ)": 8.6, "ωB97M-V in C-PCM": 11.4}, "energy_without_thermal_terms_by_ωB97M-V_kJ_per_mol": -58.0, "centre": "Si3", "centre's_charge": 2.0, "centre's_neighbours": [{"atoms": "Si3–O8", "group": "OH₂, which leaves", "length_ang": 5.789, "bond_order": 0, "charge": -0.79, "hydrogen_bonds_accepted": 1}, {"atoms": "Si3–O2", "group": "O(Si)", "length_ang": 1.603, "bond_order": 0.76, "charge": -1.01, "hydrogen_bonds_accepted": 0}, {"atoms": "Si3–O4", "group": "O(Si)", "length_ang": 1.599, "bond_order": 0.76, "charge": -1.01, "hydrogen_bonds_accepted": 0}, {"atoms": "Si3–O6", "group": "O(Si)", "length_ang": 1.618, "bond_order": 0.73, "charge": -1.01, "hydrogen_bonds_accepted": 1}, {"atoms": "Si3–F9", "group": "F", "length_ang": 1.609, "bond_order": 0.63, "charge": -0.58, "hydrogen_bonds_accepted": 0}], "imaginary_modes_counted_as_real_per_cm": ["10i"]}], "barrier": {"at_25_C_kJ_per_mol": {"ωB97M-V": 52.7, "PBE0-D3(BJ)": 57.1, "r²SCAN-D4": 45.1, "LC-ωPBE-D3(BJ)": 57.8, "ωB97M-V in C-PCM": 62.5}, "range_over_the_methods_kJ_per_mol": 17.4, "that_range_as_percent_of_ωB97M-V's_barrier": 33, "by_ωB97M-V_it_runs": "from the separate reactants to saddle 1", "its_parts_by_ωB97M-V_kJ_per_mol": {"energy_in_a_vacuum": -26.1, "the_continuum": -2.2, "zero_point_energy": 14.3, "thermal_enthalpy": -5.4, "minus_T_times_entropy": 72.0}, "the_same_rise_by_the_structures'_B3LYP-D4_kJ_per_mol": 58.1}, "rates": [{"celsius": 25, "barrier_by_ωB97M-V_kJ_per_mol": 52.7, "log10_of_the_rate_per_second_with_1_mol_per_L_of_etchant_with_its_parts_together": {"ωB97M-V": 3.6, "PBE0-D3(BJ)": 2.8, "r²SCAN-D4": 4.9, "LC-ωPBE-D3(BJ)": 2.7, "ωB97M-V in C-PCM": 1.8}}, {"celsius": 80, "barrier_by_ωB97M-V_kJ_per_mol": 65.5, "log10_of_the_rate_per_second_with_1_mol_per_L_of_etchant_with_its_parts_together": {"ωB97M-V": 3.2, "PBE0-D3(BJ)": 2.5, "r²SCAN-D4": 4.3, "LC-ωPBE-D3(BJ)": 2.4, "ωB97M-V in C-PCM": 1.7}}], "net_reaction": {"about": "That bond's reaction with the neutral reagent, between separate molecules in the continuum with no explicit water, each at 1 mol/L but for water, which is pure. Against eight measured equilibria, ωB97M-V's net reactions are 28 kJ/mol (109%) too favourable for the four in which HF replaces a borate's OH, and 6 (47%) off on average for the rest. Against the NBS tables (Wagman et al., J. Phys. Chem. Ref. Data 11, Suppl. 2, 1982), ωB97M-V in SMD hydrates a lone HF 14 kJ/mol (43%) too weakly, and a water 4 kJ/mol (16%) too strongly, which by itself makes the side with HF too high.", "smiles": "F + O[Si](O[SiH3])(O[SiH3])O[SiH3] >> F[Si](O[SiH3])(O[SiH3])O[SiH3] + O", "free_energy_at_25_C_kJ_per_mol": {"ωB97M-V": -32.2, "PBE0-D3(BJ)": -30.5, "r²SCAN-D4": -34.5, "LC-ωPBE-D3(BJ)": -30.3, "CCSD(T)": -33.7, "ωB97M-V in C-PCM": -30.3}, "energy_without_thermal_terms_by_ωB97M-V_kJ_per_mol": -39.8}, "starts_in_the_search": 9063, "series": ["Si–OH, with OH or OSiH₃ on the centre, in which what changes is the number of OSiH₃ groups on the centre", "Si(OSiH₃)₃–OH with each etchant"], "structures_ang": {"the separate cluster": ["O -2.136 1.673 -0.412", "Si -0.853 0.694 -0.181", "O -0.679 -0.334 -1.424", "Si -0.400 -1.881 -1.924", "O -1.164 -0.119 1.180", "Si -0.639 -0.753 2.608", "O 0.509 1.562 -0.025", "Si 2.131 1.660 -0.311", "H -2.162 2.243 -1.194", "H -0.120 -2.741 -0.749", "H 0.766 -1.879 -2.837", "H -1.598 -2.378 -2.639", "H -0.802 -2.225 2.562", "H 0.788 -0.408 2.813", "H -1.459 -0.191 3.706", "H 2.403 2.894 -1.083", "H 2.575 0.473 -1.080", "H 2.839 1.712 0.989"], "the reactants' complex": ["Si 1.542 -3.512 -1.532", "O 1.082 -1.941 -1.741", "Si 1.091 -0.384 -1.334", "O 2.353 0.393 -1.975", "Si 2.996 1.683 -2.778", "O 1.200 -0.281 0.301", "Si 1.915 0.692 1.449", "O -0.274 0.340 -1.853", "F -1.788 -3.188 -0.180", "C -1.831 3.181 1.762", "C -1.738 2.136 0.695", "O -0.911 2.443 -0.288", "O -2.349 1.067 0.736", "O -2.260 -0.641 2.914", "O -0.512 -2.186 1.587", "O -2.554 -0.801 -1.338", "H 2.890 -3.701 -2.119", "H 1.576 -3.837 -0.088", "H 0.564 -4.373 -2.231", "H 4.177 2.158 -2.021", "H 3.406 1.248 -4.133", "H 1.987 2.763 -2.877", "H 3.052 -0.039 2.051", "H 0.894 0.989 2.478", "H 2.387 1.941 0.810", "H -1.143 -0.172 -1.767", "H -1.231 -2.767 0.588", "H -1.844 4.187 1.320", "H -0.928 3.103 2.391", "H -2.718 3.015 2.385", "H -0.772 1.679 -0.919", "H -1.879 -0.198 3.687", "H -2.384 0.070 2.247", "H -1.134 -1.621 2.127", "H 0.112 -1.557 1.169", "H -2.611 -0.203 -0.560", "H -2.363 -1.688 -0.965"], "saddle 1": ["Si -2.910 -3.056 0.513", "O -1.907 -1.937 -0.170", "Si -1.355 -0.442 0.362", "O -1.722 0.464 -0.945", "Si -1.535 2.032 -1.430", "O -2.282 -0.286 1.698", "Si -2.452 0.787 2.944", "O 0.235 -0.843 0.560", "F -0.618 1.524 1.102", "C 3.767 2.736 0.354", "C 2.472 2.014 0.568", "O 2.309 0.823 0.268", "O 1.510 2.734 1.083", "O 3.347 -0.931 -1.552", "O 1.423 -2.517 -0.975", "O -0.625 -2.736 -2.512", "H -2.412 -3.473 1.847", "H -4.288 -2.527 0.649", "H -2.924 -4.228 -0.394", "H -0.111 2.429 -1.501", "H -2.092 2.077 -2.806", "H -2.307 2.976 -0.592", "H -3.493 0.186 3.818", "H -1.214 0.926 3.742", "H -2.946 2.106 2.491", "H 2.200 -1.932 -1.314", "H 0.613 2.204 1.116", "H 4.037 3.300 1.259", "H 4.564 2.032 0.087", "H 3.630 3.464 -0.461", "H 0.904 -0.112 0.578", "H 3.107 -0.197 -0.935", "H 3.324 -0.541 -2.441", "H -1.219 -2.423 -1.790", "H 0.940 -1.925 -0.292", "H -0.701 -2.072 -3.215", "H 0.726 -2.635 -1.714"], "intermediate 1": ["Si -1.891 0.868 -2.596", "O -0.785 0.439 -1.445", "Si -0.876 -1.014 -0.406", "O -2.322 -1.423 -1.118", "Si -3.404 -2.658 -1.013", "O 0.540 -1.637 -1.011", "Si 1.536 -1.311 -2.277", "O -0.831 -0.070 0.984", "F -1.007 -2.408 0.644", "C 2.154 3.838 0.268", "C 1.118 2.771 0.098", "O 0.456 2.311 1.036", "O 0.966 2.351 -1.137", "O 1.592 1.387 3.413", "O 0.962 -3.002 2.411", "O 0.096 -0.705 3.230", "H -2.027 -0.143 -3.671", "H -1.367 2.118 -3.207", "H -3.226 1.167 -2.023", "H -4.458 -2.391 -2.021", "H -4.028 -2.718 0.332", "H -2.766 -3.962 -1.316", "H 2.466 -2.459 -2.403", "H 2.330 -0.081 -2.042", "H 0.780 -1.168 -3.545", "H -0.357 -0.475 2.317", "H 0.283 1.600 -1.210", "H 2.227 4.142 1.319", "H 3.125 3.460 -0.087", "H 1.890 4.704 -0.360", "H -0.516 0.859 0.878", "H 2.543 1.249 3.278", "H 1.278 1.847 2.601", "H 0.327 -2.942 1.661", "H 1.842 -3.013 2.003", "H 0.774 0.049 3.370", "H 0.578 -1.580 3.043"], "saddle 2": ["Si -1.966 1.432 -2.140", "O -0.754 0.813 -1.198", "Si -0.776 -0.744 -0.353", "O -2.273 -1.073 -0.998", "Si -3.373 -2.293 -0.884", "O 0.603 -1.268 -1.141", "Si 1.389 -0.725 -2.494", "O -0.599 0.068 1.134", "F -0.806 -2.193 0.554", "C 1.531 4.428 0.920", "C 0.760 3.185 0.600", "O 0.951 2.731 -0.623", "O 0.004 2.627 1.399", "O 1.940 -2.496 2.925", "O 2.036 -3.189 0.308", "O -0.141 -0.995 3.247", "H -2.239 0.602 -3.336", "H -1.477 2.758 -2.598", "H -3.221 1.642 -1.378", "H -4.506 -1.931 -1.770", "H -3.872 -2.437 0.505", "H -2.796 -3.582 -1.336", "H 2.374 -1.777 -2.841", "H 2.108 0.542 -2.235", "H 0.447 -0.546 -3.623", "H -0.375 -0.468 2.199", "H -0.447 1.055 1.166", "H 1.182 5.243 0.266", "H 1.395 4.708 1.971", "H 2.598 4.267 0.702", "H 0.344 1.947 -0.826", "H 2.018 -2.735 1.962", "H 2.767 -2.041 3.146", "H 1.493 -2.545 -0.201", "H 2.922 -3.133 -0.079", "H 0.060 -0.311 3.907", "H 0.700 -1.566 3.144"], "intermediate 2": ["Si -0.484 -0.605 -4.220", "O 0.169 -0.280 -2.741", "Si -0.389 0.339 -1.320", "O -0.201 1.953 -0.963", "Si -1.228 3.235 -1.235", "O -0.960 -0.658 -0.139", "Si -2.433 -1.190 0.370", "O 1.352 0.063 -0.659", "F -1.960 0.614 -1.969", "C -0.022 -0.590 3.917", "C 0.689 0.174 2.844", "O 0.480 1.468 2.857", "O 1.400 -0.368 1.989", "O 2.269 -2.318 -1.175", "O 1.704 2.703 0.929", "O 1.374 -3.045 1.287", "H -1.608 -1.565 -4.105", "H 0.593 -1.210 -5.039", "H -0.958 0.637 -4.876", "H -0.516 4.427 -0.717", "H -2.500 3.068 -0.497", "H -1.489 3.407 -2.681", "H -3.122 -1.955 -0.697", "H -2.195 -2.079 1.531", "H -3.288 -0.054 0.792", "H 1.730 -0.836 -0.942", "H 0.976 1.945 2.102", "H 0.390 -1.602 4.008", "H -1.086 -0.660 3.635", "H 0.035 -0.056 4.876", "H 1.986 -3.553 1.840", "H 1.642 3.667 1.026", "H 1.967 -2.718 -0.318", "H 1.134 2.480 0.158", "H 1.416 0.058 0.333", "H 1.753 -2.762 -1.865", "H 1.380 -2.135 1.665"], "saddle 3": ["Si 1.800 0.559 -3.492", "O 0.188 0.560 -3.125", "Si -0.856 0.165 -1.953", "O -1.047 1.246 -0.736", "Si -2.177 1.503 0.455", "O -1.128 -1.401 -1.617", "Si -2.305 -2.552 -1.716", "O 1.068 -0.262 -0.802", "F -2.255 0.483 -2.776", "C 0.954 0.934 4.153", "C 0.993 1.183 2.677", "O 1.424 2.377 2.335", "O 0.628 0.352 1.841", "O 1.363 -2.904 -0.106", "O 1.174 2.939 -0.200", "O -0.293 -2.237 1.993", "H 2.385 -0.791 -3.333", "H 2.536 1.546 -2.668", "H 1.888 0.962 -4.916", "H -2.480 0.224 1.137", "H -3.416 2.044 -0.151", "H -1.607 2.485 1.398", "H -3.526 -2.091 -1.014", "H -2.625 -2.839 -3.135", "H -1.780 -3.773 -1.064", "H 1.201 -1.233 -0.670", "H 1.360 2.536 1.331", "H 0.805 -0.133 4.360", "H 0.113 1.508 4.577", "H 1.876 1.298 4.628", "H -0.016 -1.293 2.042", "H 1.932 2.663 -0.739", "H 0.938 -3.535 -0.706", "H 0.432 2.376 -0.504", "H 0.962 0.094 0.109", "H 0.724 -2.786 0.640", "H -1.231 -2.207 1.748"], "the products' complex": ["Si -2.988 -1.310 0.849", "O -2.740 -0.436 -0.530", "Si -2.037 0.701 -1.415", "O -1.688 2.037 -0.608", "Si -1.951 3.331 0.382", "O -0.720 0.160 -2.184", "Si -0.013 -1.249 -2.724", "O 3.733 0.331 -1.139", "F -3.105 1.092 -2.554", "C 0.005 0.374 3.120", "C 0.331 0.552 1.668", "O 0.850 1.727 1.369", "O 0.116 -0.301 0.808", "O 3.363 -2.265 -0.356", "O 1.517 1.882 -1.127", "O 0.957 -2.893 0.809", "H -4.397 -1.767 0.819", "H -2.767 -0.456 2.035", "H -2.089 -2.482 0.867", "H -3.173 4.038 -0.068", "H -0.782 4.230 0.284", "H -2.129 2.856 1.771", "H -0.347 -1.421 -4.156", "H 1.445 -1.107 -2.551", "H -0.530 -2.392 -1.940", "H 3.576 -0.606 -0.856", "H 1.086 1.784 0.374", "H -0.870 1.001 3.356", "H 0.840 0.720 3.746", "H -0.234 -0.674 3.336", "H 0.539 -2.004 0.872", "H 0.813 1.415 -1.610", "H 4.035 -2.524 0.292", "H 2.315 1.293 -1.191", "H 4.152 0.263 -2.010", "H 2.498 -2.511 0.060", "H 0.389 -3.390 0.200"]}, "run_times": ["search by a learned potential (OrbMol-v2) plus a model of solvation (37 atoms): 1,135 s on 32 vCPUs (AMD EPYC).", "convergence of saddles, with the descents to their ends, by B3LYP-D4 in C-PCM water, in PySCF, 4 runs (37 atoms): 1,001 to 1,889 s each on 16 vCPUs (AMD EPYC, Intel Xeon).", "relaxation of the lowest candidates by B3LYP-D4 in C-PCM water, in PySCF, 4 runs (37 atoms): 1,026 to 1,258 s each on 16 vCPUs (AMD EPYC, Intel Xeon).", "vibrations by B3LYP-D4 in C-PCM water, in PySCF, 14 runs (37 atoms): 798 to 1,270 s each on 32 vCPUs (AMD EPYC, Intel Xeon).", "def2-TZVPD single points in PySCF, in four functionals in SMD water, and in ωB97M-V also in C-PCM and a vacuum, 9 runs (37 atoms): 1,139 to 1,962 s each on 8 vCPUs (AMD EPYC, Intel Xeon).", "search by a learned potential (OrbMol-v2) plus a model of solvation, 3 runs (17 to 19 atoms): 192 to 799 s each on 16 vCPUs (AMD EPYC).", "relaxation of the lowest candidates by B3LYP-D4 in C-PCM water, in PySCF, 2 runs (17 to 18 atoms): 213 to 395 s each on 8 vCPUs (AMD EPYC).", "vibrations by B3LYP-D4 in C-PCM water, in PySCF, 3 runs (17 to 19 atoms): 214 to 315 s each on 16 vCPUs (AMD EPYC).", "relaxation of the lowest candidates by B3LYP-D4 in C-PCM water, in PySCF, 3 runs (2 to 19 atoms): 12 to 205 s each on 4 vCPUs (AMD EPYC, Intel Xeon).", "search by a learned potential (OrbMol-v2) plus a model of solvation, 2 runs (2 to 3 atoms): 10 to 11 s each on 4 vCPUs (AMD EPYC).", "vibrations by B3LYP-D4 in C-PCM water, in PySCF, 2 runs (2 to 3 atoms): 7 s each on 4 vCPUs (AMD EPYC).", "def2-TZVPD single points in PySCF, in four functionals in SMD water, and in ωB97M-V also in C-PCM and a vacuum, 5 runs (2 to 19 atoms): 11 to 358 s each on 4 vCPUs (AMD EPYC)."]}